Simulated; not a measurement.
{"series": "Al adatoms on faces of Ru", "what_changes": "the face", "about": "These values are gathered from the members' own records, and the series may have further members that aren't given here. A pair of members is compared in the methods that have both. The methods disagree on it if two put it in opposite orders, each by more than any stated margin, and it's otherwise too close to tell if one is within that margin. Signs are counted likewise. A percentage is null where the mean size is within the margin. Agreement between methods doesn't show that they're right.", "quantities": [{"quantity": "barrier for hopping, in the easiest direction, in eV", "methods_and_checks": ["Plane-wave PAW in the DFT code. Sites and paths were searched on a learned potential that was corrected to each member's first method, and were converged in every semilocal one, while any hybrid's values are single points. A barrier for hopping is the highest saddle on the lowest route that was found from the adatom's lowest site to a copy of it, less that site's energy. On flat faces, mostly of metals, r²SCAN+rVV10's barriers have a median error of 26% against 87 measurements, which misses our mark of 20%."], "members": [{"member": "Ru(0001)", "note": "Its own record lists a doubt.", "r²SCAN+rVV10": 0.199, "PBEsol": 0.18, "RPBE": 0.17}, {"member": "Ru(10-10)", "note": "Its own record lists a doubt.", "r²SCAN+rVV10": 0.38}]}, {"quantity": "adsorption energy, in eV", "methods_and_checks": ["Plane-wave PAW in the DFT code. Sites and paths were searched on a learned potential that was corrected to each member's first method, and were converged in every semilocal one, while any hybrid's values are single points. An adsorption energy is from the clean slab and the free atom, and is negative where the atom binds. Against 26 measured adsorption energies of metal atoms, nearly all on metals, r²SCAN+rVV10's median error is 26% (0.53 eV; always guessing the measured median gives 15%), and it binds too strongly in 21. That misses our mark of 10%."], "members": [{"member": "Ru(0001)", "note": "Its own record lists a doubt.", "r²SCAN+rVV10": -4.505, "PBEsol": -4.5, "RPBE": -3.736}, {"member": "Ru(10-10)", "note": "Its own record lists a doubt.", "PBEsol": -5.044, "r²SCAN+rVV10": -5.032, "RPBE": -4.216}], "agreement": {"margin": 0.02, "all methods": {"on_each_member's_sign": {"agree": 2, "disagree": 0}, "on_each_pair's_order": {"agree": 1, "disagree": 0}}, "PBEsol against r²SCAN+rVV10": {"on_each_member's_sign": {"agree": 2, "disagree": 0}, "on_each_pair's_order": {"agree": 1, "disagree": 0}, "mean_difference": -0.0035, "mean_absolute_difference_as_percent_of_the_mean_size": 0.2, "mean_absolute_difference_in_changes_between_members_as_percent_of_their_mean_size": 3.2}, "RPBE against r²SCAN+rVV10": {"on_each_member's_sign": {"agree": 2, "disagree": 0}, "on_each_pair's_order": {"agree": 1, "disagree": 0}, "mean_difference": 0.792, "mean_absolute_difference_as_percent_of_the_mean_size": 16.6, "mean_absolute_difference_in_changes_between_members_as_percent_of_their_mean_size": 8.9}}}]}